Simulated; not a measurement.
{"formula": "FePd", "space_group": "P4/nmm", "property": "magnetocrystalline anisotropy and orbital moments", "method": {"name": "r²SCAN with spin–orbit coupling, in the projected form, by second variation, summed by tetrahedra", "program": "dft", "known_error": "On 20 ferromagnetic metals in our tests, given their measured structures and orders, it had the measured easy direction for 16 and the anisotropy constant within a factor of two for 10, but another order can reverse its sign. r²SCAN has no unique form for spins that can tilt. On 60 random magnets with small cells, in the DFT code but with smearing, older PAW data and coarser k-meshes, the spin–orbit part in its multicollinear form, which we trust less, differed from the projected form's by a median of 21%, and had the other sign for 6. In the projected form, second variation came within 10% of self-consistent runs for 56 of the 58 of those that had both."}, "notes": ["The anisotropy field is 2K/M, the magnetic hardness is √(K/μ₀M²), and the bound on the energy product is for a coercivity as large as that field.", "The anisotropy is for 0 K, and includes the dipolar energy. We haven't tested the orbital moments against measurements.", "The remaining notes are on the crystal's structure and ground state.", "r²SCAN puts the magnetic metals Cr, Fe and Co too low in energy beside many of their compounds, so one that has been made can seem unstable, most of all where that element is among its competing phases.", "r²SCAN can give a metal moments that are too large, or that the real one lacks, and can choose the wrong order."], "caution": "The crystal's structure or ground state is in some doubt; see the notes after the results.", "values": {"anisotropy_constant_MJ_per_m3": 0.67, "anisotropy_energy_meV_per_magnetic_atom": 0.12, "easy_axis": "c", "direction_is_clear_of_the_k_point_error": true, "anisotropy_field_T": 1.2, "magnetic_hardness_parameter": 0.64, "bound_on_the_energy_product_kJ_per_m3": 416, "spin_magnetisation_T": 1.45, "orbital_moments_μB": {"spins along c": {"Fe": 0.056, "Pd": 0.034}, "spins along a": {"Fe": 0.04, "Pd": 0.034}}}, "measured": ["Measured on FePd (L1_0, P4/mmm): magnetic anisotropy constant 1.8 MJ/m³ (300 K, uniaxial Ku).", "Measured on FePd (L1_0): magnetic anisotropy constant 1.8 MJ/m³ (298 K, uniaxial constant Ku).", "Measured on FePd (P4/mmm): magnetic anisotropy constant 1.8 MJ/m³.", "Measured on FePd (L1_0, P4/mmm): saturation magnetisation 1.382 T (298 K).", "Measured on FePd (P4/mmm): saturation magnetisation 1.382 T."], "structure": {"origin_choice": 2, "cell": {"a": 2.861, "c": 6.707}, "sites": [["Fe", "2c", 0.25, 0.25, 0.1132], ["Pd", "2c", 0.25, 0.25, 0.6493]], "relaxed_in": "r²SCAN", "starting_structure": "a calculated one from the Alexandria database"}, "ground_state": {"method": "r²SCAN", "program": "dft", "energy_above_hull_meV_per_atom": 8, "magnetic_order": "ferromagnetic"}, "notes_on_the_results": {"notes": ["Spin–orbit coupling is added to the collinear state by second variation. In r²SCAN the spin moments within atomic spheres are Fe 3.20, Pd 0.32 μB. The magnetic atoms are taken to be those of Fe.", "The easy axis is c. Spins at right angles to it, along a, cost 0.115 meV per magnetic atom more, so K = 0.67 MJ/m³, to within about 0.04 from the k-points and how they are summed.", "In meV per magnetic atom, the energy along a less that along c is made of +0.183 from spin–orbit coupling in second variation with smearing, +0.006 from removing the smearing and −0.074 from the dipolar fields between the atoms (without a sample's shape). Half the change in each element's spin–orbit energy is Fe +0.256, Pd −0.071. That splits what two elements cause together equally between them, and would add up to the first part if second order were exact.", "Orbital moments are means over a site's atoms, projected on orthogonalised (Löwdin) atomic orbitals, in second variation, and positive where parallel to the atom's spin.", "The dipolar part is summed over the spin density of the run without spin–orbit coupling. It leaves out each atom's field on itself, taking an atom to be all the points that lie nearest to it. With touching spheres as the atoms, it would be −0.073 meV per magnetic atom, in place of −0.074.", "In its projected form, r²SCAN sees the spin density only along the direction that is being tested, so a tilt of the spins away from that direction has no exchange field.", "The finest k-mesh has 27,378 points. The directions' energies are summed on it by tetrahedra, which have no smearing but converge more slowly with the k-mesh. The density, the spin and orbital moments and the elements' shares have a Gaussian smearing of 0.1 eV. The PAW data and the cutoff, of 561 eV, are the defaults of the DFT code.", "The remaining notes are on the crystal's structure and ground state.", "The crystal's relaxation moved far from the starting structure.", "The crystal's relaxation began in space group Pmmn with 4 atoms in the primitive cell, and ended within 0.03 Å of the higher symmetry of space group P4/nmm."]}, "run_times": {"this_property": ["r²SCAN single point (4 atoms, 1,014 k-points, spin-polarised): 13 s on 4 vCPUs (Intel Xeon).", "NumPy and SciPy, dipolar sum over the spin density: 1 s on 4 vCPUs (Intel Xeon).", "r²SCAN single point with force-theorem magnetic anisotropy, continued from the converged state, 2 runs (4 atoms, 1,014 k-points, spin-polarised): 1.7 min (8,112-point k-mesh for the non-self-consistent bands) and 3.0 min (27,378-point k-mesh for the non-self-consistent bands) on 4 vCPUs (Intel Xeon).", "Together these used 20 vCPU-minutes."]}}